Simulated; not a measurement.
{"film": "RhAl", "face": "RhAl(110)", "precursor": "Rh(acac)3", "co_reactants": ["Al(C2H5)3"], "abbreviations": {"Hacac": "acetylacetone (enol), C5H8O2", "acac": "acetylacetonate, C5H7O2"}, "about": "A calculated cycle of thermal atomic layer deposition (ALD), in growth on one face of the film itself, so it says nothing of nucleation on another material. Its values are calculated, and use a measurement only where they say so. The precursor and the process may never have been tried, and volatility wasn't calculated. * marks an adsorbed species, (g) a gas and (s) a solid. Formulas show which atoms are joined, and no multiple bonds.", "caveat": "In rev-vdW-DF2's tests of this slab with Cl, CO and an adatom, a finer k-mesh than the energies' moved an energy of adsorption by up to 0.04 eV (2.3%), a wider cell (where the site was the same) by 0.009 eV (0.5%), and more held layers by 0.06 eV (3.7%), where the percentages are of those energies' mean size.", "series": ["Thermal ALD on RhAl(110) with Al(C2H5)3, in which the metal's precursor changes", "Thermal ALD on RhAl(110) from Rh(acac)3, in which the co-reactant changes", "Thermal ALD from Rh(acac)3 and Al(C2H5)3, in which the film or its face changes"], "conditions": "Rh(acac)3 at 10 Pa for 2 s, then Al(C2H5)3 at 100 Pa for 10 s, each followed by 5 s in vacuum. Single Al(C2H5)3 units are in equilibrium with larger molecules, which are taken to land as such units with no barrier.", "method": {"slab": "The slab was cut from the crystal at rev-vdW-DF2's lattice (a = 2.990 Å), and is 6.4 Å thick, with its lowest 50% of atoms held and Al and Rh outermost. In rev-vdW-DF2 it had the lowest surface energy of 8 endings of 5 low-index faces that aren't polar, each in its smallest cell, at chemical potentials midway between those of the film's equilibria with its two neighbouring solids.", "dft": "Plane-wave PAW DFT in our DFT code. Each adsorbed fragment and each step was calculated alone on a slab about 11 to 14 Å wide. Learned potentials proposed poses and paths, and rev-vdW-DF2 gave the structures and the adsorbates' harmonic vibrations. r²SCAN+rVV10, optB88-vdW and RPBE are single points on those. optB88-vdW is close kin to rev-vdW-DF2, so their agreement shows little. RPBE has no dispersion, and can leave a molecule unbound on those structures, which acts as a false barrier to its landing, so its kinetics means little for bulky precursors.", "network": "The steps were listed by rule: the loss of each ligand, the scissions of small fragments, chosen transfers of H and of ligands, and the ways to volatile products. A step outside that list may be faster. A metal complex or silane that any of our cycles doses is taken only in the pose in which it lands, even where a step makes it on the face. Some have a form that is lower by 0.2 to about 2 eV, so such a step can be far too slow. A larger ligand breaks down only by the one or two routes that a rough search with the learned potential PET-MAD found easiest, and takes H in one order. That choice matters: for one Ru precursor, adding other cycles' carbon fragments cut the growth 7 to 600 times, and the precursor's own deposition thousands of times. The co-reactant by itself runs on all this cycle's steps, which depend on the precursor's ligands, so its own deposit, and whether growth counts as self-limited, can differ greatly between cycles on one face.", "rates": "Harmonic transition-state theory, on the adsorbates' own modes less a saddle's lowest, with those under 50 cm⁻¹ raised to that, and ideal gases with their full entropy. There's no tunnelling, and equivalent paths count once. Diffusion and a molecule's landing in its adsorbed state are assumed to have no barrier. An atom joins or leaves a solid, with no barrier, as a bare adatom. On a flat face a lone one usually lies well above the solid, so the last ligand may leave more easily at a real step or island. A metal atom can also do so with one of the face's O, as at a kink, and in a further run with one halogen. Either can give etching, which may or may not be real. Where DFT's layers of a compound film's own elements, or of Al or Zn, gather into islands, atoms also pass straight between those and the solids, which can speed etching as well as growth, though a step's values are a lone adatom's. Other atoms first have to leave theirs.", "simulation": "Our own mean-field rate equations, with 15 sites a nm² and nothing fitted to measurements, ran from the clean face for up to 100 cycles. Residues can go on building up for thousands, so even a growth that isn't marked as still changing may later fall, or stop. By-products never return, one with a metal, Si or B but no C or H leaves no faster than its vapour pressure in that functional allows (where it isn't also a reactant, and the calculated solids and 100 Pa of O2 can make it up; RPBE's is often many powers of ten above the others', and can give false etching), and the face keeps its structure. In a cycle, residues stay on top and block the face, and a solid that their chemical potentials favour is only noted. The precursor was also run by itself, on the steps that all its cycles on this face share, and once more with its metal's carbides, nitrides, oxides and phosphides free to grow and one atomic layer of the film within reach. Any carbon of its own can also become graphite, with no barrier, in a third such run, and in no other. In those three its own O, and its N except on a nitride, are crowded as its other fragments are. No other solid has a surface of its own, so the model can miss the growth of an oxide that ends a real window. The cycles ended sooner only where they repeated exactly, or were very slow to integrate. Any others are marked as still changing if their deposit varied by over 5% plus 0.005 atoms a nm² in the last 30, unless they swing. A swing's mean can depend on the time steps. The metal and each calculated compound of the film's two elements can grow, with no barrier to nucleation or to mixing, though a bare metal atom reaches a compound only through its pure solid, and one atomic layer of the earlier film can react in each cycle, or in the whole of a reactant's run by itself. Many windows rest on that depth. Bare foreign adatoms that are under 1e-20 a site name no solid, unless the face also holds islands of them, or bare carbon chains.", "crowding": "A fragment's binding weakens as in DFT's layers of it, or of one with the same two or more atoms other than H, and steeply beyond the densest, which a small cell can make too sharp for a large ligand. Any other, and NH3, is raised by the layer's spreading pressure times its van der Waals footprint, and if it's volatile by at most its binding. Any attraction in DFT's layers is left out, unless single atoms gather into islands. A gas with a calculated vapour pressure counts as volatile above 1e-4 Pa, a sharp switch that can itself start or stop the growth. Only this cycle's own layers lend their curves, so another cycle on this face may crowd the same fragment differently. A molecule that may lie on top of the layer takes almost no room, so one that evaporates slowly can pile up past a layer. A metal complex's saddle is raised as its reactants are, and any other by the mean of its two sides. There are no hydrogen bonds between unlike species, so NH3 and H2O are hindered too much. In 5678 of our rev-vdW-DF2 calculations of a fragment or a saddle in a layer of another, made after this rule was chosen, the mean rise was 0.52 eV, and 0.80 eV by this rule, whose mean error was 0.50 eV (77% of the rises' mean size). 40% of those layers were of O, CO, Cl or F, and 75% on pure metals. A full layer can jam, since a step's products need their whole size in it, which can give a false lack of growth. Growth can be very sensitive to those sizes: making one residue 7% smaller cut one cycle's a hundredfold, and giving fragments that differ only in H their own sizes, in place of one, moved some onsets by over 200 K, in several functionals alike. The model also assumes that H crowds only H, that bare metal atoms crowd only each other, that a co-reactant's own O, N, halogen, Si, B, Al or Zn species crowd only each other (but for O beside a halide or oxide precursor), and that all the rest crowd each other. In DFT's layers those groups do crowd each other. The assumption stands in for a real layer's defects and for reactions on top of it, so the groups' amounts can add up to more than a real face holds. One further run has a single group. Where a layer was calculated in two cells, and its lone fragment binds more strongly in the wider one than in the narrower, that gain is left out, as is any smaller repulsion."}, "checks_against_measurements": ["This model missed our pass mark against published processes (70% of each outcome right, and temperatures within 50 K, better than guessing their median and 75% in order). So did an earlier version, whose cases guided its changes. It ran at its own doses, on flat faces, and is fitted to no case, but wasn't built blind to any. Growth counted, self-limited or not, at any temperature that the paper tried, unless one foreign solid stayed favoured. The figures are rev-vdW-DF2's. Its new cases are too few for a pass. Of 6 processes that grew the metal, it grew it in 3, but all of those are just old cases with one more dose. In 6 that grew an oxide or a nitride, it grew no metal, but nothing else either. For 7 precursors, its temperatures of decomposition were a mean 219 K from the published ones (42% of the absolute temperature; +162 K with its sign), or 120 K (23%; +40 K) if their carbon can become graphite, against 85 K for guessing their median. Many of the published ones are only upper bounds, and one is disputed. On the old cases, which are no test of the changes, it grew the metal in 19 of the 24 that did (RPBE in 4, and rev-vdW-DF2 in 2 if every adsorbate crowds every other), and wrongly in 3 of the 11 that didn't. It was off by 78 K (16%; +58 K) in 18 lowest reported temperatures of growth, against 47 K for guessing, and by 267 K (50%; +255 K) in 8 of decomposition, or 126 K (24%; +37 K) with graphite, against 86 K. Temperatures outside 50 to 650 °C count as those ends, and without graphite 9 of the 15 precursors didn't decompose below 650 °C. Most of the processes that grew the metal burn the ligands of Ru, Rh or Ir, and none confirms the model's growth from a chloride, or of a silicide or an aluminide.", "Against the tabulated enthalpies of 26 whole reactions of 12 precursors (halides, carbonyls and RuO₄), for each molecule of precursor, the mean absolute error was 1.57 eV (47% of the mean size) in rev-vdW-DF2, 1.59 (47%) in r²SCAN+rVV10, 1.94 (57%) in optB88-vdW and 1.76 (52%) in RPBE. Every one was too far uphill in every method, so the methods' spread doesn't show this error. VASP repeated three of them in all but RPBE, and was a further 0.05 to 0.36 eV uphill (2% to 13% of the error). In rev-vdW-DF2, 93 differences between them of over 0.3 eV (5.1 on average) were 15% off, and 95% had the right sign. So rev-vdW-DF2 missed our pass mark (0.5 eV and 15%). For 3 that burn two precursors' ligands, the mean absolute error was 5.53 eV (8.9% of the mean size) in rev-vdW-DF2, 4.46 (7.1%) in r²SCAN+rVV10, 5.67 (9.1%) in optB88-vdW and 4.88 (7.8%) in RPBE. So rev-vdW-DF2 missed our pass mark (the same).", "Against 15 barriers of small molecules on Ru, Rh, Ir and NiAl, derived from measurements (three are those of functionals that match molecular beams, one of them RPBE), the mean absolute error was 0.41 eV (46% of the mean size) in rev-vdW-DF2, 0.50 (55%) in r²SCAN+rVV10, 0.35 (39%) in optB88-vdW and 0.16 (18%) in RPBE. On average rev-vdW-DF2 put the 7 from the gas 0.56 eV (77%) too low, the 5 splittings on the surface 0.29 eV (31%) too low and the 3 recombinations 0.28 eV (22%) too high. In rev-vdW-DF2, 29 differences between them of over 0.2 eV (0.87 on average) were 58% off, and 86% had the right sign. So rev-vdW-DF2 missed our pass mark (0.2 eV and 25%, with differences under 50% off and 85% right in sign). RPBE met it. Trends between faces are barely tested. No measured case had a halogen, a precursor or a large ligand, or was on Mo or a silicide.", "Against 9 binding energies of H, O and small molecules on Ru, Rh and Ir, derived from measurements, the mean absolute error was 0.33 eV (29% of the mean size) in rev-vdW-DF2, 0.49 (43%) in r²SCAN+rVV10, 0.33 (29%) in optB88-vdW and 0.29 (25%) in RPBE. In rev-vdW-DF2, all of them were too strong. RPBE's error is mostly that of NH₃ and two alkanes, which it binds too weakly or not at all. In rev-vdW-DF2, 7 differences between them of over 0.2 eV (0.61 on average) were 25% off, and 100% had the right sign. So rev-vdW-DF2 missed our pass mark (0.2 eV and 25%, with differences under 50% off and 85% right in sign). Trends between faces are barely tested. No measured case had a halogen, a precursor or a large ligand, or was on Mo or a compound."], "this_network": {"fragments": 73, "steps": {"with a saddle": 103, "with an estimated top": 2}, "layers": 14}, "how_steps_are_given": "Each functional's list is the reaction energy and the barrier (electronic, in eV), and log10 of the rate constant per second at 200, 300 and 400 °C. All are for the bare face, and count from reactants that lie apart, so crowding changes them. A rate is the constant times each reactant's coverage, and a landing's is for one site at its dose's pressure. The bonds and the prefactor are rev-vdW-DF2's, and the prefactor goes with the electronic barrier at 300 °C. The lists of fastest steps rank only scissions, chosen transfers and desorption, and not additions or most other reverse steps, which may be faster.", "cycle": {"simulation": "rev-vdW-DF2's at 400 °C", "outcome": "no growth of RhAl, with solid Al2O3 favoured; the co-reactant by itself, from the clean face, goes on depositing its own metal", "route": "A closed route for one unit of film, which doesn't run at any useful rate. It's pieced together from the commonest steps in any of that simulation's cycles, with a preference for taking up a co-reactant and for ordinary by-products.", "net": {"reaction": "Rh(acac)3(g) + Al(C2H5)3(g) → RhAl(s) + 3 CH3CHO(g) + 6 C2H4(g) + 3 CO(g)", "electronic energy, and free energy at 200, 300 and 400 °C with each gas at 1 bar, in eV": {"rev-vdW-DF2": [6.76, -1.67, -3.24, -4.8], "r²SCAN+rVV10": [7.69, -0.74, -2.32, -3.87], "optB88-vdW": [6.77, -1.66, -3.23, -4.79], "RPBE": [4.08, -4.35, -5.93, -7.48]}, "agreement": "The functionals agree on the sign at 300 °C, where they differ by up to 3.61 eV, or 98% of its mean size.", "by_other_methods": {"about": "Enthalpy at 298 K, partly from measurement. The gases and the solid's free atoms are in each method, in Gaussians, with rev-vdW-DF2's vibrations. The atoms condense by their elements' measured enthalpies of sublimation (CRC Handbook, 2000), and a compound forms from its elements in rev-vdW-DF2. It has no spin–orbit coupling, whose lowering of a heavy atom would put deposition further downhill. No rate or simulation uses it. Against the tabulated enthalpies of 12 reductions of gaseous halides and oxides by H₂, the mean absolute error was 0.46 eV (20% of the mean size) in ωB97M-V, 0.55 (23%) in ωB97M(2) and 0.35 (15%) in CCSD(T). So ωB97M-V missed our pass mark (0.5 eV and 15%). On the 26 reactions by which the slabs' methods were checked, the mean absolute error was 0.72 eV (21% of the mean size) in ωB97M-V, 0.85 (25%) in ωB97M(2) and 0.32 (9.4%) in CCSD(T). On the 3 that burn ligands, the mean absolute error was 1.68 eV (2.7% of the mean size) in ωB97M-V, 1.68 (2.7%) in ωB97M(2) and 0.32 (2.1%) in CCSD(T) (on the 1 that gave a value). No scored case had Rh or Ir.", "enthalpy_at_25_°C_eV": {"ωB97M-V": 4.45, "ωB97M(2)": 4.82}}}, "doses": [{"dose": "Rh(acac)3", "sum": "Rh(acac)3(g) + Al* → RhAl(s) + 3 CO(g) + 6 CHC* + 15 H* + 3 O*", "steps": [{"step": "Rh(acac)3(g) → Rh(acac)3*", "rev-vdW-DF2": [-1.55, 0.0, 3.6, 3.6, 3.5], "r²SCAN+rVV10": [-2.05, 0.0, 3.6, 3.6, 3.5], "optB88-vdW": [-1.6, 0.0, 3.6, 3.6, 3.5], "RPBE": [1.96, 1.96, -26.7, -23.0, -20.4]}, {"step": "Rh(acac)3* → Rh(acac)2* + acac*", "note": "Its top is the highest of several saddles.", "rev-vdW-DF2": [-2.33, 2.8, 4.8, 6.3], "r²SCAN+rVV10": [-2.16, 1.18, 2.0, 4.2, 5.8], "optB88-vdW": [-2.41, 0.96, 4.4, 6.2, 7.4], "RPBE": [-1.94, 0.56, 8.6, 9.7, 10.4], "bonds_at_the_saddle": "Rh–O 2.09 Å", "log10_prefactor": 14.6}, {"step": "Rh(acac)2* → Rh(CH3C(O)CC(CH3)O)(acac)* + H*", "rev-vdW-DF2": [0.03, 0.63, 8.0, 8.9, 9.5], "r²SCAN+rVV10": [-0.04, 0.64, 7.9, 8.8, 9.4], "optB88-vdW": [0.15, 0.77, 6.5, 7.6, 8.4], "RPBE": [-0.37, 2.8, 4.6, 5.8], "bonds_at_the_saddle": "C–H 1.79 Å", "log10_prefactor": 14.4}, {"step": "Rh(CH3C(O)CC(CH3)O)(acac)* → Rh(acac)* + CH3C(O)CC(CH3)O*", "rev-vdW-DF2": [-0.26, 0.54, 7.8, 8.8, 9.5], "r²SCAN+rVV10": [-0.27, 0.51, 8.1, 9.1, 9.8], "optB88-vdW": [-0.25, 0.55, 7.7, 8.8, 9.5], "RPBE": [0.06, 0.65, 6.6, 7.9, 8.7], "bonds_at_the_saddle": "Rh–C 2.87 Å", "log10_prefactor": 13.6}, {"step": "Rh(acac)* → Rh(CH3C(O)CC(CH3)O)* + H*", "rev-vdW-DF2": [0.01, 0.67, 7.3, 8.3, 9.0], "r²SCAN+rVV10": [0.05, 0.75, 6.5, 7.6, 8.4], "optB88-vdW": [0.12, 0.8, 6.0, 7.2, 8.1], "RPBE": [-0.03, 0.62, 7.8, 8.7, 9.4], "bonds_at_the_saddle": "C–H 1.61 Å", "log10_prefactor": 14.2}, {"step": "Rh(CH3C(O)CC(CH3)O)* → Rh* + CH3C(O)CC(CH3)O*", "rev-vdW-DF2": [0.08, 0.19, 10.5, 11.0, 11.3], "r²SCAN+rVV10": [0.07, 0.21, 10.3, 10.8, 11.1], "optB88-vdW": [0.04, 0.09, 11.6, 11.9, 12.1], "RPBE": [-0.11, 0.05, 12.0, 12.2, 12.4], "bonds_at_the_saddle": "Rh–C 2.74 Å", "log10_prefactor": 12.7}, {"step": "acac* → CH3C(O)CC(CH3)O* + H*", "rev-vdW-DF2": [-0.16, 0.47, 10.0, 10.7, 11.2], "r²SCAN+rVV10": [-0.21, 0.5, 9.7, 10.4, 11.0], "optB88-vdW": [-0.14, 0.45, 10.2, 10.9, 11.4], "RPBE": [-0.39, 0.05, 13.0, 13.1, 13.1], "bonds_at_the_saddle": "C–H 1.57 Å", "log10_prefactor": 14.9}, {"step": "CH3C(O)CC(CH3)O* → CH3CCC(CH3)O* + O*", "times": "3", "rev-vdW-DF2": [-0.23, 0.72, 5.1, 6.3, 7.2], "r²SCAN+rVV10": [-0.25, 0.76, 4.7, 6.1, 7.0], "optB88-vdW": [-0.29, 0.68, 5.6, 6.8, 7.6], "RPBE": [-0.08, 1.01, 2.0, 3.8, 5.1], "bonds_at_the_saddle": "C–O 1.73 Å", "log10_prefactor": 12.7}, {"step": "CH3CCC(CH3)O* → CH3CCCCH3* + O*", "times": "3", "rev-vdW-DF2": [0.17, 1.02, 2.2, 4.0, 5.3], "r²SCAN+rVV10": [0.12, 1.05, 1.9, 3.8, 5.1], "optB88-vdW": [0.08, 0.99, 2.5, 4.3, 5.5], "RPBE": [0.4, 1.26, -0.4, 1.9, 3.5], "bonds_at_the_saddle": "C–O 1.97 Å", "log10_prefactor": 13.0}, {"step": "CH3CCCCH3* → CH3CCCCH2* + H*", "times": "3", "rev-vdW-DF2": [-0.05, 0.73, 6.1, 7.3, 8.1], "r²SCAN+rVV10": [-0.15, 0.72, 6.2, 7.3, 8.1], "optB88-vdW": [0.05, 0.82, 5.1, 6.4, 7.4], "RPBE": [-0.06, 0.9, 4.2, 5.7, 6.7], "bonds_at_the_saddle": "C–H 1.62 Å", "log10_prefactor": 13.6}, {"step": "CH3CCCCH2* → CH3CC* + CH2C*", "times": "3", "rev-vdW-DF2": [0.27, 1.35, -0.5, 2.0, 3.7], "r²SCAN+rVV10": [0.26, 1.41, -1.1, 1.5, 3.3], "optB88-vdW": [0.25, 1.31, 0.0, 2.4, 4.0], "RPBE": [0.48, 1.46, -1.6, 1.1, 2.9], "bonds_at_the_saddle": "C–C 1.91 Å", "log10_prefactor": 13.9}, {"step": "CH3CC* → CH2CC* + H*", "times": "3", "rev-vdW-DF2": [0.47, 1.2, 1.8, 3.7, 5.1], "r²SCAN+rVV10": [0.4, 1.27, 1.1, 3.1, 4.6], "optB88-vdW": [0.57, 1.27, 1.1, 3.1, 4.6], "RPBE": [0.62, 1.29, 0.9, 3.0, 4.5], "bonds_at_the_saddle": "C–H 1.75 Å", "log10_prefactor": 14.3}, {"step": "CH2CC* → CHCC* + H*", "times": "3", "rev-vdW-DF2": [0.36, 1.1, 2.5, 4.3, 5.6], "r²SCAN+rVV10": [0.34, 1.14, 2.1, 4.0, 5.4], "optB88-vdW": [0.37, 1.13, 2.2, 4.1, 5.4], "RPBE": [0.51, 1.24, 1.1, 3.1, 4.6], "bonds_at_the_saddle": "C–H 1.72 Å", "log10_prefactor": 14.0}, {"step": "CHCC* → C2* + CH*", "times": "3", "rev-vdW-DF2": [0.23, 1.34, -0.7, 1.7, 3.4], "r²SCAN+rVV10": [0.1, 1.37, -1.0, 1.4, 3.2], "optB88-vdW": [0.21, 1.44, -1.8, 0.8, 2.6], "RPBE": [0.3, 1.35, -0.8, 1.6, 3.3], "bonds_at_the_saddle": "C–C 2.03 Å", "log10_prefactor": 13.4}, {"step": "CH2C* → CHC* + H*", "times": "3", "rev-vdW-DF2": [-0.06, 0.96, 4.4, 6.0, 7.1], "r²SCAN+rVV10": [-0.22, 0.86, 5.6, 7.0, 7.9], "optB88-vdW": [0.02, 1.05, 3.5, 5.2, 6.4], "RPBE": [0.03, 1.05, 3.5, 5.2, 6.5], "bonds_at_the_saddle": "C–H 1.51 Å", "log10_prefactor": 14.5}, {"step": "CH* → C* + H*", "times": "3", "rev-vdW-DF2": [0.58, 1.42, -0.8, 1.6, 3.4], "r²SCAN+rVV10": [0.58, 1.48, -1.4, 1.1, 3.0], "optB88-vdW": [0.64, 1.49, -1.5, 1.1, 2.9], "RPBE": [0.75, 1.61, -2.8, 0.0, 2.0], "bonds_at_the_saddle": "C–H 1.70 Å", "log10_prefactor": 14.1}, {"step": "C2* + H* → CHC*", "times": "3", "rev-vdW-DF2": [-0.17, 1.03, 2.5, 4.4, 5.8], "r²SCAN+rVV10": [-0.06, 1.13, 1.4, 3.5, 5.0], "optB88-vdW": [-0.21, 1.05, 2.2, 4.2, 5.6], "RPBE": [-0.25, 1.02, 2.5, 4.4, 5.8], "bonds_at_the_saddle": "C–H 1.57 Å", "log10_prefactor": 13.4}, {"step": "C* + O* → CO*", "times": "3", "rev-vdW-DF2": [-1.41, 1.29, -0.4, 1.9, 3.6], "r²SCAN+rVV10": [-1.41, 1.46, -2.3, 0.4, 2.3], "optB88-vdW": [-1.26, 1.41, -1.7, 0.8, 2.7], "RPBE": [-1.98, 1.1, 1.5, 3.6, 5.0], "bonds_at_the_saddle": "C–O 1.78 Å", "log10_prefactor": 13.2}, {"step": "CO* → CO(g)", "times": "3", "rev-vdW-DF2": [1.88, 1.88, -3.6, -0.3, 2.0], "r²SCAN+rVV10": [2.06, 2.06, -5.5, -1.9, 0.7], "optB88-vdW": [1.81, 1.81, -2.9, 0.3, 2.5], "RPBE": [1.52, 1.52, 0.2, 2.9, 4.7], "log10_prefactor": 16.3}, {"step": "Rh* → Rh(s)", "reaction_energy_eV": {"rev-vdW-DF2": -1.04, "r²SCAN+rVV10": -1.07, "optB88-vdW": -0.93, "RPBE": -0.76}}, {"step": "Rh(s) + Al* → RhAl(s)", "reaction_energy_eV": {"rev-vdW-DF2": -1.54, "r²SCAN+rVV10": -1.76, "optB88-vdW": -1.51, "RPBE": -1.76}}]}, {"dose": "Al(C2H5)3", "sum": "Al(C2H5)3(g) + 6 CHC* + 15 H* + 3 O* → Al* + 3 CH3CHO(g) + 6 C2H4(g)", "steps": [{"step": "Al(C2H5)3(g) → Al(C2H5)3*", "rev-vdW-DF2": [-1.74, 0.0, 4.9, 4.8, 4.8], "r²SCAN+rVV10": [-1.99, 0.0, 4.9, 4.8, 4.8], "optB88-vdW": [-1.72, 0.0, 4.9, 4.8, 4.8], "RPBE": [-0.16, 0.0, 0.1, -0.1, -0.2]}, {"step": "Al(C2H5)3* → Al(C2H5)2* + C2H5*", "rev-vdW-DF2": [-0.13, 10.1, 10.5, 10.8], "r²SCAN+rVV10": [-0.16, 0.14, 11.1, 11.4, 11.5], "optB88-vdW": [-0.06, 0.29, 9.5, 10.0, 10.4], "RPBE": [-0.29, 0.36, 8.8, 9.4, 9.9], "bonds_at_the_saddle": "Al–C 2.68 Å", "log10_prefactor": 12.6}, {"step": "Al(C2H5)2* → Al(C2H5)* + C2H5*", "rev-vdW-DF2": [-0.21, 0.2, 11.2, 11.5, 11.7], "r²SCAN+rVV10": [-0.13, 0.22, 10.9, 11.2, 11.5], "optB88-vdW": [-0.22, 0.16, 11.6, 11.8, 12.0], "RPBE": [-0.33, 0.22, 10.9, 11.2, 11.5], "bonds_at_the_saddle": "Al–C 2.61 Å", "log10_prefactor": 13.2}, {"step": "Al(C2H5)* → Al* + C2H5*", "rev-vdW-DF2": [0.88, 1.36, -1.9, 0.6, 2.3], "r²SCAN+rVV10": [1.0, 1.44, -2.7, -0.2, 1.6], "optB88-vdW": [0.92, 1.38, -2.1, 0.3, 2.1], "RPBE": [1.27, 1.83, -6.9, -3.6, -1.3], "bonds_at_the_saddle": "Al–C 2.69 Å", "log10_prefactor": 12.5}, {"step": "C2H5* → C2H4* + H*", "times": "3", "rev-vdW-DF2": [-0.51, 0.48, 8.2, 8.9, 9.3], "r²SCAN+rVV10": [-0.65, 0.41, 8.9, 9.5, 9.9], "optB88-vdW": [-0.4, 0.6, 6.9, 7.8, 8.5], "RPBE": [-0.33, 0.62, 6.6, 7.6, 8.3], "bonds_at_the_saddle": "C–H 1.35 Å", "log10_prefactor": 13.1}, {"step": "CHC* + H* → CH2C*", "times": "6", "rev-vdW-DF2": [0.06, 1.02, 2.1, 4.0, 5.4], "r²SCAN+rVV10": [0.22, 1.08, 1.5, 3.6, 5.0], "optB88-vdW": [-0.02, 1.03, 2.0, 4.0, 5.3], "RPBE": [-0.03, 1.02, 2.1, 4.1, 5.4], "bonds_at_the_saddle": "C–H 1.51 Å", "log10_prefactor": 13.0}, {"step": "CH2C* + H* → CH2CH*", "times": "3", "rev-vdW-DF2": [-0.13, 0.38, 8.8, 9.6, 10.1], "r²SCAN+rVV10": [-0.15, 0.38, 8.8, 9.5, 10.1], "optB88-vdW": [-0.12, 0.38, 8.8, 9.6, 10.1], "RPBE": [-0.25, 0.38, 8.8, 9.6, 10.1], "bonds_at_the_saddle": "C–H 1.71 Å", "log10_prefactor": 12.9}, {"step": "CH2CH* + H* → C2H4*", "times": "3", "rev-vdW-DF2": [-0.27, 0.45, 8.0, 8.9, 9.6], "r²SCAN+rVV10": [-0.22, 0.49, 7.6, 8.6, 9.3], "optB88-vdW": [-0.37, 0.46, 7.9, 8.8, 9.5], "RPBE": [-0.41, 0.45, 8.1, 9.0, 9.6], "bonds_at_the_saddle": "C–H 1.71 Å", "log10_prefactor": 12.9}, {"step": "C2H4* → C2H4(g)", "times": "6", "rev-vdW-DF2": [1.1, 1.1, 5.1, 6.9, 8.2], "r²SCAN+rVV10": [1.27, 1.27, 3.3, 5.5, 7.0], "optB88-vdW": [1.03, 1.03, 5.8, 7.6, 8.8], "RPBE": [0.45, 0.45, 12.0, 12.7, 13.1], "log10_prefactor": 16.6}, {"step": "CH2C* + H* → CH3C*", "times": "3", "rev-vdW-DF2": [0.04, 0.66, 5.7, 6.9, 7.9], "r²SCAN+rVV10": [0.06, 0.67, 5.5, 6.9, 7.8], "optB88-vdW": [0.03, 0.67, 5.6, 6.9, 7.8], "RPBE": [-0.21, 0.66, 5.7, 7.0, 7.9], "bonds_at_the_saddle": "C–H 1.67 Å", "log10_prefactor": 12.8}, {"step": "CH3C* + O* → CH3CO*", "times": "3", "rev-vdW-DF2": [-0.08, 1.05, 0.6, 2.6, 4.0], "r²SCAN+rVV10": [-0.04, 1.17, -0.6, 1.5, 3.1], "optB88-vdW": [-0.06, 1.09, 0.3, 2.3, 3.7], "RPBE": [-0.26, -0.1, 2.0, 3.5], "bonds_at_the_saddle": "C–O 1.81 Å", "log10_prefactor": 11.9}, {"step": "CH3CO* + H* → CH3CHO*", "times": "3", "rev-vdW-DF2": [0.46, 0.87, 3.1, 4.8, 5.9], "r²SCAN+rVV10": [0.54, 0.95, 2.2, 4.0, 5.3], "optB88-vdW": [0.39, 0.86, 3.2, 4.8, 6.0], "RPBE": [0.58, 0.95, 2.3, 4.1, 5.3], "bonds_at_the_saddle": "C–H 1.52 Å", "log10_prefactor": 12.4}, {"step": "CH3CHO* → CH3CHO(g)", "times": "3", "rev-vdW-DF2": [1.04, 1.04, 7.6, 9.3, 10.6], "r²SCAN+rVV10": [1.2, 1.2, 5.9, 8.0, 9.4], "optB88-vdW": [1.07, 1.07, 7.3, 9.1, 10.4], "RPBE": [0.09, 0.09, 13.0, 13.1, 13.1], "log10_prefactor": 18.5}]}]}, "competing_reactions": {"fastest_steps_of_each_reactant_and_ligand": {"Rh(acac)3*": [{"step": "Rh(acac)3* → Rh(acac)3(g)", "rev-vdW-DF2": [1.55, 1.55, 5.8, 8.8, 10.8], "r²SCAN+rVV10": [2.05, 2.05, 0.5, 4.4, 7.1], "optB88-vdW": [1.6, 1.6, 5.3, 8.3, 10.4], "RPBE": [-1.96, 0.0, 13.0, 13.1, 13.1], "log10_prefactor": 22.4}, {"step": "Rh(acac)3* + H* → Rh(acac)2* + Hacac*", "note": "Its top is the highest of several saddles.", "rev-vdW-DF2": [-1.74, 1.06, 2.9, 4.9, 6.3], "r²SCAN+rVV10": [-1.48, 1.1, 2.6, 4.6, 6.1], "optB88-vdW": [-1.82, 0.95, 4.1, 5.9, 7.1], "RPBE": [-1.32, 0.77, 6.0, 7.5, 8.5], "bonds_at_the_saddle": "Rh–O 2.33 Å, O–H 2.55 Å", "log10_prefactor": 14.3}, {"step": "Rh(acac)3* → Rh(acac)2* + acac*", "values": "as above"}], "Al(C2H5)3*": [{"step": "Al(C2H5)3* → Al(C2H5)2* + C2H5*", "values": "as above"}, {"step": "Al(C2H5)3* → Al(C2H5)3(g)", "rev-vdW-DF2": [1.74, 1.74, 1.0, 4.1, 6.3], "r²SCAN+rVV10": [1.99, 1.99, -1.6, 2.0, 4.5], "optB88-vdW": [1.72, 1.72, 1.2, 4.3, 6.4], "RPBE": [0.16, 0.16, 13.0, 13.1, 13.1], "log10_prefactor": 19.4}], "acac*": [{"step": "acac* → CH3C(O)CC(CH3)O* + H*", "values": "as above"}, {"step": "acac* → CH3CCHC(CH3)O* + O*", "rev-vdW-DF2": [-0.1, 0.39, 9.0, 9.7, 10.1], "r²SCAN+rVV10": [-0.17, 0.42, 8.7, 9.4, 9.9], "optB88-vdW": [-0.17, 0.31, 9.9, 10.4, 10.7], "RPBE": [-0.15, 0.47, 8.2, 9.0, 9.5], "bonds_at_the_saddle": "C–O 1.95 Å", "log10_prefactor": 13.1}, {"step": "acac* → CH3C(CH)O* + CH3CO*", "rev-vdW-DF2": [0.08, 0.65, 6.8, 8.0, 8.8], "r²SCAN+rVV10": [-0.03, 0.63, 7.0, 8.2, 9.0], "optB88-vdW": [0.06, 0.62, 7.2, 8.3, 9.0], "RPBE": [-0.17, 0.47, 8.7, 9.5, 10.1], "bonds_at_the_saddle": "C–C 2.08 Å", "log10_prefactor": 13.7}], "C2H5*": [{"step": "C2H5* → C2H4* + H*", "values": "as above"}, {"step": "C2H5* → CH3CH* + H*", "rev-vdW-DF2": [0.09, 0.55, 7.9, 8.7, 9.2], "r²SCAN+rVV10": [0.01, 0.5, 8.4, 9.1, 9.6], "optB88-vdW": [0.22, 0.67, 6.5, 7.6, 8.3], "RPBE": [0.26, 0.69, 6.4, 7.4, 8.2], "bonds_at_the_saddle": "C–H 1.68 Å", "log10_prefactor": 13.5}, {"step": "C2H5* → CH2* + CH3*", "rev-vdW-DF2": [0.54, 1.31, -1.1, 1.2, 2.9], "r²SCAN+rVV10": [0.39, 1.28, -0.8, 1.5, 3.1], "optB88-vdW": [0.66, 1.41, -2.1, 0.4, 2.2], "RPBE": [0.8, 1.5, -3.1, -0.4, 1.4], "bonds_at_the_saddle": "C–C 2.04 Å", "log10_prefactor": 12.8}]}, "the_precursor_alone": {"about": "One dose and purge of the precursor on the clean face at 400 °C, in rev-vdW-DF2's simulation.", "gases_given_off_less_taken_up_per_nm2": {"H2(g)": 2.7, "Rh(acac)3(g)": -0.28, "CO(g)": 0.0086}, "left_on_each_nm2": {"O*": 1.7, "C2*": 0.98, "CCCHCC*": 0.44, "Rh*": 0.19}, "one_of_its_routes": "Rh(acac)3(g) → Rh* + 3 CCCHCC* + 9 H2(g) + 6 O*", "steps": [{"step": "Rh(acac)3(g) → Rh(acac)3*", "values": "as above"}, {"step": "Rh(acac)3* → Rh(acac)2* + acac*", "values": "as above"}, {"step": "Rh(acac)2* → Rh(CH3C(O)CC(CH3)O)(acac)* + H*", "values": "as above"}, {"step": "Rh(CH3C(O)CC(CH3)O)(acac)* → Rh(acac)* + CH3C(O)CC(CH3)O*", "values": "as above"}, {"step": "Rh(acac)* → Rh(CH3C(O)CC(CH3)O)* + H*", "values": "as above"}, {"step": "Rh(CH3C(O)CC(CH3)O)* → Rh* + CH3C(O)CC(CH3)O*", "values": "as above"}, {"step": "acac* → CH3C(O)CC(CH3)O* + H*", "values": "as above"}, {"step": "CH3C(O)CC(CH3)O* → CH3CCC(CH3)O* + O*", "times": "3", "values": "as above"}, {"step": "CH3CCC(CH3)O* → CH3CCCCH3* + O*", "times": "3", "values": "as above"}, {"step": "CH3CCCCH3* → CH3CCCCH2* + H*", "times": "3", "values": "as above"}, {"step": "CH3CCCCH2* → CH3CC* + CH2C*", "times": "3", "values": "as above"}, {"step": "CH3CC* → CH2CC* + H*", "times": "3", "values": "as above"}, {"step": "CH2CC* → CHCC* + H*", "times": "3", "values": "as above"}, {"step": "CH2C* → CHC* + H*", "times": "3", "values": "as above"}, {"step": "CHC* → C2* + H*", "times": "3", "rev-vdW-DF2": [0.17, 1.2, 1.5, 3.6, 5.1], "r²SCAN+rVV10": [0.06, 1.19, 1.7, 3.7, 5.1], "optB88-vdW": [0.21, 1.26, 0.9, 3.1, 4.6], "RPBE": [0.25, 1.27, 0.8, 3.0, 4.6], "bonds_at_the_saddle": "C–H 1.57 Å", "log10_prefactor": 14.2}, {"step": "CHCC* + C2* → CCCHCC*", "times": "3", "rev-vdW-DF2": [-0.77, 1.09, 1.4, 3.4, 4.8], "r²SCAN+rVV10": [-0.61, 1.24, -0.2, 2.1, 3.7], "optB88-vdW": [-0.74, 1.13, 1.0, 3.1, 4.5], "RPBE": [-0.91, 1.1, 1.2, 3.3, 4.7], "bonds_at_the_saddle": "C–C 2.00 Å", "log10_prefactor": 13.0}, {"step": "2 H* → H2*", "times": "9", "rev-vdW-DF2": [0.47, 0.48, 7.8, 8.9, 9.7], "r²SCAN+rVV10": [0.49, 0.49, 7.6, 8.8, 9.6], "optB88-vdW": [0.45, 0.48, 8.0, 9.1, 9.9], "RPBE": [0.43, 0.45, 8.3, 9.3, 10.0], "bonds_at_the_saddle": "H–H 1.18 Å", "log10_prefactor": 13.2}, {"step": "H2* → H2(g)", "times": "9", "rev-vdW-DF2": [0.52, 0.52, 9.4, 10.3, 10.9], "r²SCAN+rVV10": [0.71, 0.71, 7.3, 8.5, 9.4], "optB88-vdW": [0.41, 0.41, 10.5, 11.2, 11.6], "RPBE": [0.3, 0.3, 11.7, 12.1, 12.5], "log10_prefactor": 14.8}]}, "by_thermodynamics": {"about": "Each reactant's most favourable overall reaction by itself or with the film, whatever its rate, among the calculated solids and this network's gases, by rev-vdW-DF2's free energy at 300 °C.", "Rh(acac)3": {"reaction": "4 RhAl(s) + Rh(acac)3(g) → 2 Al2O3(s) + 5 Rh(s) + 39/4 C(s) + 21/4 CH4(g)", "electronic energy, and free energy at 200, 300 and 400 °C with each gas at 1 bar, in eV": {"rev-vdW-DF2": [-16.1, -18.18, -18.53, -18.85], "r²SCAN+rVV10": [-16.88, -18.96, -19.31, -19.63], "optB88-vdW": [-17.18, -19.26, -19.6, -19.93], "RPBE": [-12.14, -14.22, -14.56, -14.89]}, "agreement": "The functionals agree on the sign at 300 °C, where they differ by up to 5.04 eV, or 28% of its mean size."}, "Al(C2H5)3": {"reaction": "Al(C2H5)3(g) → 1/4 Al4C3(s) + 3/2 C(s) + 15/4 CH4(g)", "electronic energy, and free energy at 200, 300 and 400 °C with each gas at 1 bar, in eV": {"rev-vdW-DF2": [-2.5, -4.0, -4.27, -4.53], "r²SCAN+rVV10": [-2.67, -4.17, -4.44, -4.7], "optB88-vdW": [-2.47, -3.97, -4.24, -4.5], "RPBE": [-2.22, -3.72, -3.99, -4.25]}, "agreement": "The functionals agree on the sign at 300 °C, where they differ by up to 0.45 eV, or 11% of its mean size."}}, "decomposition_in_the_gas": {"method": "Single points in Gaussian bases in our DFT code, on PBE0-D3(BJ) structures, for the single steps that a search with the learned potential OrbMol-v2 found likeliest. Saddles have transition-state theory's rates, and bonds that break without one a ceiling, from rejoining at every collision. The rates are for 10 Pa of the vapour in 100 Pa of N2, and are forward ones alone, so less is lost where the products rejoin. Surfaces, chains and routes of several steps aren't counted, and can be far faster. Against 5 measured rates of silanes' and aluminium alkyls' eliminations at high pressure, the rates were off by a mean factor of 18.1 in ωB97M-V, 19.8 in PBE0-D3(BJ) and 86.0 in r²SCAN-D4. As free-energy barriers, in ωB97M-V, 8 differences between them of over 0.2 eV (0.68 on average) were 29% off, and 100% had the right sign. So ωB97M-V missed our pass mark (tenfold, with differences under 50% off and 85% right in sign). No transition metal's rate was checked, nor the slowing at low pressure. These rates aren't in the simulation.", "Rh(acac)3": {"fastest_at_400_°C": "Rh(acac)3 → Rh(acac)2 + acac", "log10 of a ceiling on the calculated channels' forward rate per second at 200, 300 and 400 °C": {"ωB97M-V": [-8.3, -3.0, 0.8], "PBE0-D3(BJ)": [-8.3, -2.9, 0.8], "r²SCAN-D4": [-11.1, -5.8, -1.7], "ωB97M(2)": [-11.8, -5.9, -1.7]}}, "Al(C2H5)3": {"fastest_at_400_°C": "Al(C2H5)3 → AlH(C2H5)2 + C2H4", "log10 of the calculated channels' forward rate per second at 200, 300 and 400 °C": {"ωB97M-V": [-1.5, 1.0, 2.8], "PBE0-D3(BJ)": [-0.8, 1.6, 3.3], "r²SCAN-D4": [0.5, 2.6, 4.2], "ωB97M(2)": [-2.0, 0.6, 2.4], "CCSD(T)": [-1.8, 0.8, 2.6]}}}}, "simulated_growth": {"about": "Simulated every 25 °C. Growth is the metal's atoms a nm² in the last cycle, and counts from 0.15. It's unlimited, as in chemical vapour deposition, if it's over 30 or if a dose of the precursor by itself still deposits over a quarter as much after 200 to 1,900 s of it, on the shared steps, which lack any traps or routes that this cycle's add. That deposit may then still be changing, by tenfold or more. What one reactant deposits otherwise is named at about that share, and etching is a net loss of the metal. Such rates assume an endless supply of gas. Self-limited growth needn't be saturated, since the cycle may clear the residues that stop a reactant by itself. A window is where growth is self-limited, the metal's share of the deposit is within 9 at.% of the film's, the precursor doesn't go on depositing with its residues, and no foreign solid is named. One is named only if it's favoured at the end of every dose (in unlimited growth, of the precursor's), among the elements and the incomplete set of compounds, nearly all binary, that were calculated. The face also has to hold over one atom a nm² of each of its foreign elements, even if only in whole ligands, so a solid may be favoured within a window too. Of several, the one that gains most for each of its atoms is named, though another may be more stable. All four functionals put every checked deposition from a halide, a carbonyl or RuO4 too far uphill, by about half of its enthalpy's mean size, so a lack of growth, or etching, may be false even where they agree.", "doubt": "The precursor's carbon has no sink in the model's main runs, so any that stays shuts the face, and limits the growth by assumption. A lack of deposition by the precursor alone, or a window's upper end, is therefore no sign that it's stable. In the other limit, if its carbon can also become graphite with no barrier, which may be too easy, the precursor alone still stops up to 650 °C in rev-vdW-DF2. Other residues, or fragments that don't reach bare C, can still shut the face, so that is no sign of stability either.", "rev-vdW-DF2": {"outcomes": {"50 °C": "no growth of RhAl", "75 to 125 °C": "no growth of RhAl, with solid C favoured", "150 to 375 °C": "no growth of RhAl, with solid Al2O3 favoured", "400 to 500 °C": "no growth of RhAl, with solid Al2O3 favoured; the co-reactant by itself, from the clean face, goes on depositing its own metal", "525 to 550 °C": "the cycles deposit an excess of the co-reactant's metal, with solid Al2O3 favoured; the co-reactant by itself, from the clean face, goes on depositing its own metal", "575 to 650 °C": "the cycles deposit an excess of the co-reactant's metal, with solid C favoured; the co-reactant by itself, from the clean face, goes on depositing its own metal"}, "°C": [100, 150, 200, 250, 300, 350, 400], "Rh in a cycle": [0, 0, 0, 0, 0, 0, 0], "Al in a cycle": [0, 0, 0.045, 0.075, 0.025, 0.018, 0.089], "Rh from the precursor alone, with no sink for its carbon": [0, 0, 0, 0, 0, 0, 0], "Rh from the precursor alone, if its residues can form solids, and its carbon graphite, with no barrier": [0, 0, 0, 0, 0, 0, 0], "atoms from Al(C2H5)3 alone, in one dose after a long exposure of the clean face": [0, 0, 0.0085, 0.018, 0.02, 0.064, 0.18], "still_changing_in_the_last_cycle": "200, 250 to 275, 325 to 375 and 650 °C", "C left in broken ligands by its first dose": [6.0, 6.1, 5.4, 5.1, 4.8, 4.5, 4.2], "at_400_°C_where_the_cycles_give_no_growth": {"left_on_each_nm2": {"Al*": 16, "Al(C2H5)*": 4.7, "C2*": 3.6, "O*": 1.7}}}, "r²SCAN+rVV10": {"outcomes": {"50 to 75 °C": "no growth of RhAl", "100 to 150 °C": "no growth of RhAl, with solid C favoured", "175 to 250 °C": "no growth of RhAl, with solid Al2O3 favoured", "275 to 325 °C": "no growth of RhAl, with solid Al2O3 favoured; the co-reactant by itself, from the clean face, goes on depositing its own metal", "350 to 650 °C": "the cycles deposit an excess of the co-reactant's metal, with solid Al2O3 favoured; the co-reactant by itself, from the clean face, goes on depositing its own metal"}, "°C": [100, 150, 200, 250, 300, 350, 400], "Rh in a cycle": [0, 0, 0, 0, 0, 0, 0], "Al in a cycle": [0, 0, 0, 0.044, 0.23, 1.0, 2.6], "Rh from the precursor alone, with no sink for its carbon": [0, 0, 0, 0, 0, 0, 0], "Rh from the precursor alone, if its residues can form solids, and its carbon graphite, with no barrier": [0, 0, 0, 0, 0, 0, 0], "atoms from Al(C2H5)3 alone, in one dose after a long exposure of the clean face": [0, 0, 0.021, 0.11, 0.69, 2.5, 5.9], "still_changing_in_the_last_cycle": "225 °C", "C left in broken ligands by its first dose": [4.4, 8.4, 8.1, 6.8, 6.1, 5.3, 4.9], "at_325_°C_where_the_cycles_give_no_growth": {"left_on_each_nm2": {"Al*": 16, "Al(C2H5)*": 4.7, "C2*": 2.4, "O*": 2.3}}}, "optB88-vdW": {"outcomes": {"50 to 75 °C": "no growth of RhAl, with solid Al2O3 favoured", "100 to 125 °C": "no growth of RhAl, with solid C favoured", "150 to 625 °C": "no growth of RhAl, with solid Al2O3 favoured", "650 °C": "no growth of RhAl, with solid C favoured; the co-reactant by itself, from the clean face, goes on depositing its own metal"}, "°C": [100, 150, 200, 250, 300, 350, 400], "Rh in a cycle": [0, 0, 0, 0, 0, 0, 0], "Al in a cycle": [0, 0, 0, 0, 0, 0.0094, 0.031], "Rh from the precursor alone, with no sink for its carbon": [0, 0, 0, 0, 0, 0, 0], "Rh from the precursor alone, if its residues can form solids, and its carbon graphite, with no barrier": [0, 0, 0, 0, 0, 0, 0], "still_changing_in_the_last_cycle": "425 to 475, 525 to 550 and 600 °C", "C left in broken ligands by its first dose": [8.5, 7.8, 6.3, 6.3, 6.0, 5.7, 5.3], "at_400_°C_where_the_cycles_give_no_growth": {"left_on_each_nm2": {"Al*": 12, "Al(C2H5)*": 4.7, "C2*": 3.3, "O*": 2.1}}}, "RPBE": {"outcomes": {"50 to 125 °C": "no growth of RhAl", "150 to 650 °C": "no growth of RhAl, with solid C favoured"}, "°C": [100, 150, 200, 250, 300, 350, 400], "Rh in a cycle": [0, 0, 0, 0, 0, 0, 0], "Al in a cycle": [0, 0, 0, 0, 0, 0, 0], "Rh from the precursor alone, with no sink for its carbon": [0, 0, 0, 0, 0, 0, 0], "Rh from the precursor alone, if its residues can form solids, and its carbon graphite, with no barrier": [0, 0, 0, 0, 0, 0, 0], "still_changing_in_the_last_cycle": "375 °C", "C left in broken ligands by its first dose": [0, 0, 0, 0, 0, 0, 0], "at_400_°C_where_the_cycles_give_no_growth": {"left_on_each_nm2": {"C2*": 4.0, "Al(C2H5)*": 1.7, "Al*": 1.6}}}, "rev-vdW-DF2, if every adsorbate crowds every other": {"50 to 75 °C": "no growth of RhAl", "100 to 550 °C": "no growth of RhAl, with solid Al2O3 favoured", "575 to 650 °C": "no growth of RhAl, with solid C favoured"}}, "one_simulated_cycle": {"about": "Cycle 100 of rev-vdW-DF2's simulation at 400 °C, on each nm². Only the largest amounts are given.", "doses": [{"dose": "Rh(acac)3", "gases_given_off_less_taken_up": {}, "left_after_its_purge": {"Al*": 16, "Al(C2H5)*": 4.7, "C2*": 3.6, "O*": 1.7, "CCCHCC*": 0.44}, "change_in_solids": {}}, {"dose": "Al(C2H5)3", "gases_given_off_less_taken_up": {"C2H4(g)": 0.26, "H2(g)": 0.14, "Al(C2H5)3(g)": -0.089, "C2H2(g)": 0.0076}, "left_after_its_purge": {"Al*": 16, "Al(C2H5)*": 4.7, "C2*": 3.6, "O*": 1.7, "CCCHCC*": 0.44}, "change_in_solids": {"Al(s)": 0.088}}]}, "simulated_window_up_to_400_°C": {"rev-vdW-DF2": "none", "r²SCAN+rVV10": "none", "optB88-vdW": "none", "RPBE": "none", "agreement": "No functional has one.", "rev-vdW-DF2, if every adsorbate crowds every other": "none"}}